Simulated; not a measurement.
{"material": "an amorphous solid of 66.7% SiO₂, 33.3% PbO by moles", "nominal_atomic_percent": {"O": 62.5, "Pb": 12.49, "Si": 25.01}, "how_its_cells_were_made": "The learned potential PET-MAD-S 1.6 cooled 6 melts of about 100 atoms (starting temperature 3900 to 4400 K) at 85 to 97 K/ps, with its pressure corrected to DFT's, to 45% of their starting temperature, and then to 300 K in a few ps. VASP, in r²SCAN+rVV10 without spin, then relaxed each glass's atoms and volume at 0 K. Springs kept the hot anions from pairing. So fast a quench leaves more disorder than a real glass has, and the composition may really crystallise or unmix.", "cell": "Number 2 of 6. One cell's values scatter about the glass's.", "atoms_in_the_cell": {"O": 63, "Pb": 13, "Si": 25}, "structure": {"method": "A learned potential's quench, last relaxed in r²SCAN+rVV10 by our DFT code.", "cubic_cell_side_angstrom": 11.572, "positions_angstrom": {"O": [[8.53, 9.47, 3.61], [11.48, 5.22, 1.44], [6.35, 8.39, 6.47], [5.94, 10.28, 2.12], [1.79, 3.85, 3.07], [0.84, 0.06, 5.4], [6.73, 10.3, 8.22], [8.89, 1.64, 6.88], [6.35, 7.39, 3.93], [7.48, 4.77, 10.67], [10.81, 11.54, 7.55], [0.94, 10.38, 2.82], [1.42, 1.0, 1.55], [8.8, 9.23, 7.16], [2.15, 3.64, 0.38], [4.0, 7.52, 8.96], [7.53, 6.09, 5.88], [8.1, 0.59, 3.58], [2.09, 2.94, 9.5], [9.51, 4.49, 6.68], [6.53, 2.23, 11.4], [3.64, 8.09, 2.6], [5.57, 5.46, 9.0], [9.39, 0.62, 0.36], [10.91, 2.41, 8.57], [3.4, 11.12, 2.72], [5.47, 1.03, 3.33], [5.38, 6.23, 1.56], [8.28, 10.04, 10.48], [11.19, 8.11, 11.36], [7.18, 3.56, 8.24], [1.32, 9.41, 9.68], [2.14, 0.4, 9.92], [9.68, 6.84, 2.39], [11.42, 5.31, 4.09], [8.15, 6.01, 8.43], [7.33, 10.75, 5.67], [2.78, 5.85, 1.51], [7.3, 2.87, 2.48], [3.2, 5.26, 10.09], [9.93, 11.14, 5.04], [4.39, 1.79, 10.02], [6.05, 8.71, 10.24], [4.85, 6.35, 5.75], [4.62, 0.66, 0.81], [2.34, 5.61, 5.05], [0.51, 7.55, 2.86], [10.81, 10.61, 10.47], [11.3, 9.28, 6.36], [3.82, 9.92, 9.99], [3.26, 5.37, 7.53], [3.24, 1.44, 7.62], [4.19, 3.68, 2.11], [6.97, 2.5, 5.01], [9.98, 6.97, 6.75], [3.94, 7.73, 11.56], [2.14, 10.32, 0.42], [6.13, 11.42, 10.39], [1.0, 3.31, 5.5], [9.04, 0.7, 9.33], [4.18, 3.78, 5.52], [10.65, 8.42, 8.82], [0.52, 4.88, 10.14]], "Pb": [[9.26, 2.99, 5.11], [5.76, 4.69, 3.44], [5.34, 4.38, 11.54], [2.93, 1.8, 5.45], [11.51, 0.84, 3.47], [7.08, 8.36, 2.11], [0.12, 4.28, 7.7], [2.12, 8.5, 4.08], [10.32, 5.96, 11.29], [0.33, 1.67, 11.24], [6.55, 1.77, 7.24], [8.5, 2.8, 0.53], [10.48, 8.99, 1.97]], "Si": [[5.44, 1.11, 11.08], [7.14, 4.89, 9.1], [7.28, 9.63, 6.86], [11.36, 9.09, 10.11], [1.95, 4.28, 10.45], [1.22, 4.53, 4.45], [4.93, 11.48, 2.24], [4.45, 8.43, 10.22], [3.94, 7.02, 1.47], [3.02, 1.62, 9.17], [8.76, 5.89, 6.92], [3.69, 5.24, 5.95], [9.92, 1.25, 8.06], [2.35, 10.41, 10.4], [6.29, 7.1, 5.47], [11.14, 6.19, 2.69], [6.8, 10.1, 9.83], [10.21, 8.47, 7.27], [11.17, 10.9, 6.12], [6.92, 1.72, 3.57], [8.42, 10.8, 4.44], [2.72, 4.26, 1.81], [9.33, 11.3, 10.61], [2.04, 11.09, 1.84], [4.03, 5.91, 8.84]]}}, "density": {"method": "The volume that VASP's r²SCAN+rVV10 gave after the learned potential's quench.", "known_error": "It was 4% from the measured density (root mean square) in 45 oxide glasses and dense films.", "g_per_cm3": 4.72}, "thermal_conductivity": {"method": "Calculated by the harmonic theory of Allen and Feldman, in r²SCAN+rVV10 without spin, by our plane-wave PAW DFT code. That relaxed the cell's atoms again at its volume, to 0.003 eV/Å, and found its force constants by perturbation theory, at 500 eV and Γ. They were interpolated to 4×4×4 wavevectors, with the long-ranged forces of the Born charges. A mode's diffusivity sums its couplings to the others by the heat flux, and we gave that sum's delta function a Gaussian's standard deviation of 1.2 meV, which is four spacings of the lower half of the modes. The modes have Bose–Einstein statistics, and the structure is frozen at every temperature. Anharmonicity, the long free paths of sound waves, any electrons' heat and a film's interfaces are left out.", "known_error": "It usually reads low, and it failed its check on films. For about 55 bulk oxide glasses at room temperature, it gave a median 0.8 of the measured value, and 0.65 to 1.1 for eight in ten. About a quarter of those were measured as diffusivities, which we multiplied by our own heat capacities. For 19 oxide and nitride films the median was 0.8 too, but that range was 0.5 to 1.6, and it predicted the changes between one laboratory's films no better than assuming none. In–Zn and In–Ga–Zn oxides read 0.45 to 0.75, and no oxide of Hf or Zr could be checked. Other temperatures are nearly unchecked, and the cold values can be much lower still, as Si₃N₄'s was at 100 K.", "at_300_k_w_per_m_k": 0.527, "along_x_y_and_z_at_300_k_w_per_m_k": [0.498, 0.504, 0.579], "by_temperature_w_per_m_k": {"100 K": 0.275, "150 K": 0.371, "200 K": 0.44, "250 K": 0.49, "300 K": 0.527, "400 K": 0.579, "500 K": 0.611, "600 K": 0.632}}, "dielectric_response": {"method": "Perturbation theory in r²SCAN+rVV10 by our DFT code, on a shifted 2×2×2 mesh, with the ions' part from the harmonic modes at Γ. One soft mode can dominate that part in a cell.", "known_error": "These weren't themselves checked against measurements. In 356 oxide cells both constants were a median 2% above those of a method in VASP, whose static constant erred by about 25% against measured oxides. That one was 1.6 to 1.8 times too high for five of nine films with much La or Zr, and only 0.4 to 0.6 of the four highest measured constants, those of Nb₂O₅, SrTa₂O₆, LaLuO₃ and a bismuth borate.", "electronic_dielectric_constant": 3.05, "static_dielectric_constant": 10.0, "mean_born_charges_e": {"O": -1.9, "Pb": 2.76, "Si": 3.34}}, "run_times": ["r²SCAN+rVV10 relaxation, perturbation theory with a field and Allen–Feldman sums in our DFT code (101 atoms): 645 s on 16 vCPUs (AMD EPYC)."]}